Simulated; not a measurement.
{"formula": "ScFe2P2", "space_group": "I4/mmm", "property": "Bader charges", "method": {"name": "r²SCAN, with Bader's analysis of the density", "program": "our DFT code", "known_error": "In our tests on over 100 crystals, our DFT code's and VASP's mean charges of an element differed by 0.01 e in the median, and by about 0.3 e at most, in perchlorates, where our DFT code's match a calculation with all the electrons."}, "notes": ["A Bader charge is not an oxidation state: in a salt it's usually smaller, and in an alloy it also counts how the atoms share the space.", "Our own script averages the atoms' charges, and gives any maximum of the density on a bond between two like atoms of a non-metal or metalloid to those atoms.", "Electrons between the atoms, as in an electride, count as an atom's unless the density has a maximum there.", "The remaining notes are on the crystal's structure and ground state.", "r²SCAN puts the magnetic metals Cr, Fe and Co too low in energy beside many of their compounds, so one that has been made can seem unstable, most of all where that element is among its competing phases."], "values": {"mean_charges_e": {"Sc": 1.63, "Fe": 0.02, "P": -0.83}, "mean_basin_volumes_Å3": {"Sc": 10.3, "Fe": 10.9, "P": 15.4}}, "structure": {"cell": {"a": 3.73, "c": 9.069}, "sites": [["Sc", "2a", 0, 0, 0], ["Fe", "4d", 0, 0.5, 0.25], ["P", "4e", 0, 0, 0.3723]], "relaxed_in": "r²SCAN", "starting_structure": "a calculated one from the Open Quantum Materials Database"}, "ground_state": {"method": "r²SCAN", "program": "our DFT code", "energy_above_hull_meV_per_atom": 25, "magnetic_order": "none"}, "run_times": {"this_property": ["Our DFT code, r²SCAN single point with Bader charges (5 atoms, 1,600 k-points): 19 s on 4 vCPUs (AMD EPYC)."]}}